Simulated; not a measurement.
{"step": "MoHCp2* → MoCp2* + H*", "abbreviations": {"Cp": "cyclopentadienyl, C5H5"}, "face": "Mo₃Si(110)", "about": "Part of a network of reactions for the thermal atomic layer deposition of Mo3Si on itself. The slab was cut from the crystal at rev-vdW-DF2's lattice (a = 4.891 Å), and is 6.7 Å thick, with its lowest 44% of atoms held and Si outermost. In rev-vdW-DF2 it had the lowest surface energy of 15 endings of 5 low-index faces that aren't polar, each in its smallest cell, at chemical potentials midway between those of the film's equilibria with its two neighbouring solids. In rev-vdW-DF2's tests of this slab with Cl, CO and an adatom, a finer k-mesh than the energies' moved an energy of adsorption by up to 0.008 eV (0.5%), a wider cell (where the site was the same) by 0.005 eV (0.3%), and more held layers by 0.05 eV (3.1%), where the percentages are of those energies' mean size.", "method": "Plane-wave PAW DFT in our DFT code. rev-vdW-DF2 made the structures and vibrations, from starts that learned potentials proposed, and r²SCAN+rVV10, optB88-vdW and RPBE are single points on those structures. optB88-vdW is close kin to rev-vdW-DF2, so their agreement shows little, and RPBE has no dispersion, so it binds large fragments too weakly. A star marks what is adsorbed. Each fragment is alone in its cell on a clean face, where a film that grows is crowded and rough. Energies are electronic, with no zero-point energy unless they say so. The slab is Mo72Si36, with its lowest 48 atoms held, in a cell of 2.03 nm² by 25 Å, with a dipole correction. Its k-mesh is 2×2 shifted for structures and 2×2 shifted for energies, which are extrapolated from a Gaussian smearing of 0.2 eV. Each energy had a search for lower electronic states. rev-vdW-DF2's also tested for a magnet, and the other methods have spin only where it found one. Wavenumbers are with the slab held still, so by the reduced mass the stretch of a bond to one of its atoms is too low, by up to about half where that atom is much the lighter. Reactants and products are each at their lowest found, and apart, from runs that aren't among those timed here. Atoms count as bonded within 1.22 times the sum of their covalent radii plus 0.1 Å, and hollows of different stacking aren't told apart.", "search": "The learned potential PET-MAD began 18 scans and 40 guesses with the bonds half made, and refined the lowest, which it also tried at 24 other places. Another learned potential climbed from 32 copies of the lowest tops. DFT tried 3 of the lowest paths, and a lower one may exist. Moves between sites and conformers are taken to be faster than the step. One calculator jumped between all these structures, which is the likely cause of any warning on its trajectory's energy.", "known_errors": ["Against 15 barriers of small molecules on Ru, Rh, Ir and NiAl, derived from measurements (three are those of functionals that match molecular beams, one of them RPBE), the mean absolute error was 0.41 eV (46% of the mean size) in rev-vdW-DF2, 0.50 (55%) in r²SCAN+rVV10, 0.35 (39%) in optB88-vdW and 0.16 (18%) in RPBE. On average rev-vdW-DF2 put the 7 from the gas 0.56 eV (77%) too low, the 5 splittings on the surface 0.29 eV (31%) too low and the 3 recombinations 0.28 eV (22%) too high. In rev-vdW-DF2, 29 differences between them of over 0.2 eV (0.87 on average) were 58% off, and 86% had the right sign. So rev-vdW-DF2 missed our pass mark (0.2 eV and 25%, with differences under 50% off and 85% right in sign). RPBE met it. Trends between faces are barely tested. No measured case had a halogen, a precursor or a large ligand, or was on Mo or a silicide.", "In all 26 whole reactions that were checked against tabulated enthalpies (of metal halides, carbonyls and RuO₄), all four methods put the way from the gaseous precursor to the film too far uphill, by a mean 1.6 to 1.9 eV a molecule (47% to 57% of the mean size). Their spread doesn't show this error, and how it's shared among the steps is unknown.", "A random 162 steps were searched again on PET-MAD alone, about three times as hard and from another seed. In rev-vdW-DF2 its top was over 0.1 eV lower (about 14% of a typical barrier) in 24, and that much higher in 11. Only 10 of the lower ones were converged saddles that lead to the products, and those were at most 0.5 eV lower.", "As a test of the program alone, VASP made r²SCAN+rVV10 single points on the same structures for 1099 steps of smaller fragments without spin. Its barriers differed from our DFT code's by a mean 0.004 eV (0.6% of their mean size), and by at most 0.03."], "outcome": "The top is a saddle that was converged on DFT's forces, with a negative curvature along its mode. DFT relaxations from its two sides gave the structures before and after it. Those could stop at 0.05 eV/Å, so either may be a shelf and no true minimum.", "top_above_the_reactants_eV": {"rev-vdW-DF2": 0.51, "r²SCAN+rVV10": 0.64, "optB88-vdW": 0.49, "RPBE": 0.4, "range": "0.24 eV, 47% of their mean size (0.15 eV without RPBE)"}, "reaction_energy_eV": {"r²SCAN+rVV10": 0.08, "optB88-vdW": 0.19, "RPBE": 0.37, "signs": "agree"}, "rates": {"about": "By transition-state theory, at kT/h over the highest in free energy of the top and the two sides, with no tunnelling, diffusion or count of equivalent paths. Where two fragments meet, a constant is per site, and is to be multiplied by both coverages. The adsorbate's atoms vibrate harmonically on a rigid slab, with imaginary modes and those under 50 cm⁻¹ raised to that, which understates the entropy of what is loosely bound.", "°C": [200, 300, 400], "forward": {"rev-vdW-DF2_zero_point_change_to_the_top_eV": -0.11, "rev-vdW-DF2_prefactor_over_the_top_at_300_°C_per_s": "8.2e+13", "log10_rate_constant_per_s": {"rev-vdW-DF2": [9.5, 10.4, 11.0], "r²SCAN+rVV10": [8.2, 9.3, 10.0], "optB88-vdW": [9.8, 10.6, 11.2], "RPBE": [10.0, 10.6, 11.0], "range": [1.8, 1.3, 1.2], "range_without_RPBE": [1.6, 1.3, 1.2]}}, "backward": {"rev-vdW-DF2_zero_point_change_to_the_top_eV": -0.03, "rev-vdW-DF2_prefactor_over_the_top_at_300_°C_per_s": "9.1e+13", "log10_rate_constant_per_s": {"rev-vdW-DF2": [9.1, 10.0, 10.7], "r²SCAN+rVV10": [8.2, 9.3, 10.0], "optB88-vdW": [10.9, 11.5, 12.0], "RPBE": [13.0, 13.1, 13.1], "range": [4.8, 3.8, 3.1], "range_without_RPBE": [2.7, 2.2, 2.0]}}}, "in_rev-vdW-DF2": {"apart": {"MoHCp2*": "Mo to 1 Mo and 1 Si; H to 1 Mo (×2)", "MoCp2*": "Mo to 2 Mo and 2 Si; C to 1 Mo (×2); C to 1 Si", "H*": "H to 3 Mo"}, "along_the_path": {"before": {"eV_against_the_top_on_the_structures_mesh": -0.29, "parting_Mo1–H22_Å": 1.76, "bonded": "Mo to 2 Mo and 2 Si; C to 1 Mo; H to 1 Mo (×2)"}, "top": {"eV_against_the_top_on_the_structures_mesh": 0.0, "parting_Mo1–H22_Å": 2.26, "bonded": "Mo to 2 Mo and 2 Si; C to 1 Mo; H to 1 Mo (×2)"}, "after": {"eV_against_the_top_on_the_structures_mesh": -0.15, "parting_Mo1–H22_Å": 2.91, "bonded": "Mo to 2 Mo and 2 Si; C to 1 Mo; H to 1 Mo; H to 1 Mo and 1 Si"}}, "at_the_top": {"bonds_to_the_slab_Å": {"Mo1–Si(s)": [2.53, 2.76], "Mo1–Mo(s)": [2.74, 2.74], "C18–Mo(s)": [2.49], "H19–Mo(s)": [1.98], "H22–Mo(s)": [1.76]}, "own_bonds_Å": {"Mo1–C2": 2.4, "Mo1–C4": 2.39, "C2–C4": 1.43, "Mo1–C6": 2.36, "C4–C6": 1.42, "Mo1–C8": 2.37, "C6–C8": 1.43, "Mo1–C10": 2.39, "C2–C10": 1.42, "C8–C10": 1.42, "C12–C14": 1.44, "C14–C16": 1.38, "Mo1–C18": 2.26, "C16–C18": 1.48, "C18–H19": 1.16, "C12–C20": 1.38, "C18–C20": 1.48}, "bader_charge_e": -0.15, "bader_charges_e": {"Mo1": 0.87, "C2": -0.12, "C4": -0.12, "C6": -0.13, "C8": -0.12, "C10": -0.12, "C12": -0.05, "C14": -0.04, "C16": -0.07, "C18": -0.36, "C20": -0.08}, "work_function_eV": {"clean": 4.7, "with_it": 4.24}, "d_band_centre_of_the_bonded_atoms_when_clean_eV": -0.28, "largest_move_of_a_slab_atom_Å": 0.16, "wavenumbers_cm-1": "648i 33 45 55 58 103 133 149 151 167 186 190 276 302 327 338 539 550 580 593 623 682 721 790 795 803 810 816 821 825 861 871 886 895 897 945 994 1009 1026 1050 1053 1055 1093 1113 1129 1213 1248 1268 1353 1354 1369 1387 1411 1421 1491 1714 2248 3098 3109 3122 3127 3130 3136 3148 3166 3182", "structure_Å": "Mo1 0.00 0.00 1.74; C2 -1.16 1.41 3.29; H3 -1.28 2.47 3.11; C4 -2.06 0.37 2.90; H5 -2.99 0.50 2.35; C6 -1.52 -0.87 3.32; H7 -1.98 -1.85 3.19; C8 -0.30 -0.60 4.00; H9 0.35 -1.34 4.46; C10 -0.07 0.80 3.99; H11 0.78 1.32 4.42; C12 2.90 -1.53 3.98; H13 3.11 -2.21 4.80; C14 3.26 -0.14 3.95; H15 3.79 0.40 4.74; C16 2.84 0.40 2.75; H17 3.02 1.41 2.39; C18 2.15 -0.64 1.96; H19 2.83 -0.77 1.03; C20 2.25 -1.85 2.81; H21 1.84 -2.83 2.55; H22 -1.47 1.56 1.02; Mo(s) -1.20 0.85 -0.57; Mo(s) 1.50 -0.73 -0.44; Si(s) -0.95 -1.67 0.09; Si(s) 1.27 1.79 0.06"}}, "notes": ["Whatever has over nine atoms other than H is in a wider cell than the rest. Each energy is taken against its own cell's clean slab."], "doubts": ["Some of these results are doubtful; see the notes after them."], "notes_on_the_results": {"doubts": ["MoCp2* has a ring that lies on the slab, and holds its Mo by only one carbon, so it's well on the way to splitting."]}, "run_times": ["a search for a fragment's poses with the learned potential PET-MAD (130 atoms): 1,271 s on 16 vCPUs (AMD EPYC).", "a search for a step's saddles with the learned potential PET-MAD (130 atoms): 1,823 s on 16 vCPUs (AMD EPYC).", "rev-vdW-DF2 search for a saddle and its ends in our DFT code, with the learned potential PET-MAD choosing the steps (130 atoms): 5,205 s on 16 vCPUs (Intel Xeon).", "rev-vdW-DF2 relaxation of a slab in our DFT code (108 atoms): 55 s on 16 vCPUs (AMD EPYC).", "rev-vdW-DF2 single point on a slab in our DFT code, with a search for lower electronic states, 3 runs (108 to 130 atoms): 33 to 315 s each on 16 vCPUs (AMD EPYC).", "r²SCAN+rVV10 single point on a slab in our DFT code, with a search for lower electronic states, 2 runs (108 to 130 atoms): 122 to 298 s each on 16 vCPUs (AMD EPYC, Intel Xeon).", "optB88-vdW single point on a slab in our DFT code, with a search for lower electronic states, 2 runs (108 to 130 atoms): 48 to 318 s each on 16 vCPUs (AMD EPYC, Intel Xeon).", "RPBE single point on a slab in our DFT code, with a search for lower electronic states, 2 runs (108 to 130 atoms): 31 to 75 s each on 16 vCPUs (AMD EPYC).", "searches for saddles and their ends with a learned potential, and not DFT (130 atoms): 27 s on one shared H100.", "rev-vdW-DF2 force constants of an adsorbate by finite differences in our DFT code, 4 runs (130 atoms): 1,001 to 2,005 s each on 16 vCPUs (AMD EPYC, Intel Xeon)."]}